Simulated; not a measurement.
{"formula": "LiTlNpBr5", "space_group": "C2/c", "property": "magnetic ground state among collinear orders", "method": {"name": "r²SCAN+U (U = 1 eV on Np)", "program": "dft", "known_error": "Our tests don't give its error for the magnetic order of a compound of Np or Pu, and it can choose the wrong order, or give one to a crystal that really has none."}, "notes": ["The moments are spins alone, and a site's is that within a sphere whose radius is about 0.4 of its atom's shortest bond.", "The values with spin–orbit coupling rest on a further run, with no atom moved and the spins started along c. All the others leave it out. A small change in an actinide's spin doesn't show that the coupling matters little.", "The moments on neptunium are the spins alone, without the orbital moment, which opposes the spin and is usually as large or larger. The real moments on neptunium, and their order, may be quite different, or they may vanish.", "With spin–orbit coupling a gap in r²SCAN+U is usually too narrow, so it needn't be nearer the real one than the gap without."], "caution": "Some of these results are doubtful; see the notes after them.", "values": {"magnetic_order": "ferromagnetic", "kind_of_order_is_decided_in_this_method": false, "net_moment_μB_per_formula_unit": 4.0, "magnetisation_T": 0.16, "site_moments_μB": {"Np": 3.78}, "with_spin_orbit": {"sizes_of_spin_moments_μB": {"Np": 3.65}, "net_spin_moment_μB_per_formula_unit": 3.88}, "without_it_on_the_same_k_points": {"sizes_of_spin_moments_μB": {"Np": 3.78}, "net_spin_moment_μB_per_formula_unit": 4.0}, "list_of_orders": [{"order": "parallel spins", "energy_meV_per_magnetic_atom": 0}, {"order": "spins opposed in none of the Np–Np pairs at 5.25 Å and half at 7.88 Å", "energy_meV_per_magnetic_atom": 0.0}, {"order": "spins opposed in none of the Np–Np pairs at 5.25 Å and all at 7.88 Å", "energy_meV_per_magnetic_atom": 0.0}, {"order": "spins opposed in half of the Np–Np pairs at 5.25 Å and none at 7.88 Å", "energy_meV_per_magnetic_atom": 0.4}, {"order": "spins opposed in all of the Np–Np pairs at 5.25 Å and all at 7.88 Å", "energy_meV_per_magnetic_atom": 0.8}]}, "structure": {"cell": {"a": 9.296, "b": 12.735, "c": 10.494, "beta": 112.56}, "sites": [["Li", "4e", 0, 0.3119, 0.25], ["Tl", "4e", 0, 0.635, 0.25], ["Np", "4a", 0, 0, 0], ["Br", "4e", 0, 0.9012, 0.25], ["Br", "8f", 0.1267, 0.2001, 0.1239], ["Br", "8f", 0.1816, 0.4322, 0.4423]], "relaxed_in": "r²SCAN+U (U = 1 eV on Np)", "starting_structure": "a calculated one from the Alexandria database"}, "ground_state": {"method": "r²SCAN+U", "program": "dft", "energy_above_hull_meV_per_atom": 51}, "notes_on_the_results": {"notes": ["By their coarse meshes of k-points, the list's energies can be several meV off.", "The lowest orders that were compared lie within 1 meV per magnetic atom of each other, so in this method the crystal would order only below about 10 K, if at all, unless other pairs of spins couple more strongly.", "The magnetic order is undecided, since the lowest states are too close to rank with confidence. One of them has opposed spins and no net moment, and the values are for another.", "This is the lowest state found from seven collinear starts. The list's distances and energies, per Np, are from rougher runs with fewer k-points, on the structure relaxed from parallel spins. With the full k-points, and relaxed only where that promised a gain, the best other state lies within 0.1 meV per Np of it. In the rougher runs, an opposed order at +0.9 meV per Np has a gap in r²SCAN+U that is 0.14 eV wider than parallel spins'. The list leaves out further states, from +0.4 up.", "The electrons with a U may settle in several states, and this is the lowest that a search found in this cell."]}}